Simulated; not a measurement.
{"formula": "AuNpI6", "space_group": "C2/m", "property": "Bader charges", "method": {"name": "r²SCAN+rVV10, with Bader's analysis of the density", "program": "our DFT code", "known_error": "In our tests on over 100 crystals, our DFT code's and VASP's mean charges of an element differed by 0.01 e in the median, and by about 0.3 e at most, in perchlorates, where our DFT code's match a calculation with all the electrons."}, "notes": ["Sites are numbered by element in the order of the structure's list, and are given only where an element's atoms differ by 0.05 e or more.", "A Bader charge is not an oxidation state: in a salt it's usually smaller, and in an alloy it also counts how the atoms share the space.", "Our own script averages the atoms' charges, and gives any maximum of the density on a bond between two like atoms of a non-metal or metalloid to those atoms.", "Electrons between the atoms, as in an electride, count as an atom's unless the density has a maximum there.", "The values leave out spin–orbit coupling.", "The remaining notes are on the crystal's structure and ground state.", "A partly filled 5f shell has several states in r²SCAN, and a calculation can end in one that is up to 0.1 eV per atom above the lowest, with another gap and another ranking of the magnetic orders.", "The ground state's moments on neptunium are the spins alone, without the orbital moments that spin–orbit coupling brings. The real moments on neptunium, and their order, may be quite different, or they may vanish.", "r²SCAN puts the filled 5f levels of neptunium too high and the empty ones too low, which can close a gap, and then makes its magnetic order unreliable.", "Without a U, r²SCAN+rVV10 can turn an insulating oxide or halide with moments into a metal.", "r²SCAN+rVV10 can give a metal moments that are too large, or that the real one lacks, and can choose the wrong order."], "caution": "The crystal's structure or ground state is in some doubt; see the notes after the results.", "values": {"mean_charges_e": {"Au": 0.18, "Np": 1.87, "I": -0.34}, "charges_of_unlike_sites_e": {"I1": -0.45, "I2": -0.29}, "mean_basin_volumes_Å3": {"Au": 23.7, "Np": 21.1, "I": 45.5}}, "structure": {"cell": {"a": 7.506, "b": 12.301, "c": 7.587, "beta": 114.72}, "sites": [["Au", "2a", 0, 0, 0], ["Np", "2d", 0, 0.5, 0.5], ["I", "4i", 0.2727, 0, 0.7318], ["I", "8j", 0.225, 0.1688, 0.2342]], "relaxed_in": "r²SCAN+rVV10", "starting_structure": "a calculated one from the Alexandria database"}, "ground_state": {"method": "r²SCAN+rVV10", "program": "our DFT code", "energy_above_hull_meV_per_atom": 71, "magnetic_order": "ferrimagnetic", "kind_of_order_is_decided_in_this_method": false}, "notes_on_the_results": {"notes": ["The remaining notes are on the crystal's structure and ground state.", "The magnetic order is undecided, since the lowest states are too close to rank with confidence."]}, "run_times": {"this_property": ["Our DFT code, r²SCAN+rVV10 single point with Bader charges (8 atoms, 288 k-points, spin-polarised): 2.9 min on 16 vCPUs (Intel Xeon)."]}}